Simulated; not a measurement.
{"formula": "BaZnAs2", "space_group": "Cmcm", "property": "optical response and colour of a metal", "method": {"name": "r²SCAN+rVV10", "program": "dft", "known_error": "In our tests on 21 metals, its reflectance near 633 nm missed the measured one by 4 percentage points in the median, but by 19 to 28 in copper, TiN and AuAl₂, and in an earlier test by 38 in VN."}, "notes": ["The spectrum is that of independent particles, without local fields or spin–orbit coupling. The free electrons' damping isn't calculated, but taken as 0.1 eV. The transitions between bands are smeared by 0.1 eV, and their lifetimes, which would smooth peaks and dips, are left out.", "A reflectance is a flat surface's at normal incidence, and the colour is that of its mirror reflection in daylight. They and ε are means over polarisations. The film is free-standing and has that mean ε, and the sunlight is AM1.5G. The sphere is far smaller than the wavelength, and a value for a range is a mean over photon energy. The dip is the lowest clear local minimum from 390 to 750 nm, and its place is only rough.", "The lowest plasmon is taken as the first energy at which ε₁ rises through zero with an ε₂ under 2, or under 5 if that zero is sharp. The strongest peak of energy loss can lie far higher. Over 8 eV ε₁ often grazes zero, so the plasmon can be many eV wide, and another zero could have counted. Its energy hasn't been tested against measurement."], "caution": "The crystal's structure or ground state is in some doubt; see the notes after the results.", "values": {"unscreened_plasma_energy_of_free_electrons_eV": 4.85, "least_unscreened_plasma_energy_over_polarisations_eV": 0.83, "polarisation_of_plasmon_and_onset": "along c", "lowest_plasmon_eV": 12.03, "interband_onset_eV": null, "reflectance_percent": {"450 nm": 39, "550 nm": 35, "633 nm": 30, "650 nm": 30}, "permittivity_at_633_nm": {"ε1": 7.4, "ε2": 5.3}, "dip_in_reflectance": {"wavelength_nm": 690, "reflectance_percent": 29}, "interband_ε2": {"0.5 eV": 22, "0.75 eV": 5.4, "1 eV": 3.2, "1.25 eV": 2.6, "1.5 eV": 2.1, "2 eV": 5.2, "3 eV": 12, "5 eV": 9.2}, "colour_CIELAB": {"L*": 65, "a*": -4, "b*": -6, "C*": 7}, "sunlight_absorbed_by_an_opaque_piece_percent": 51, "daylight_through_a_10_nm_film_percent": 44, "width_of_hyperbolic_range_eV": 1.33, "absorption_of_a_small_sphere_in_water_um2_per_um3": {"400 to 700 nm": 12, "700 to 1350 nm": 11}, "mean_interband_ε2_from_800_to_2500_nm": 5.1}, "structure": {"cell": {"a": 4.824, "b": 16.587, "c": 4.816}, "sites": [["Ba", "4c", 0, 0.1047, 0.25], ["Zn", "4c", 0, 0.3159, 0.25], ["As", "4c", 0, 0.4678, 0.25], ["As", "4c", 0, 0.7488, 0.25]], "relaxed_in": "r²SCAN+rVV10", "starting_structure": "a calculated one from the Open Quantum Materials Database"}, "ground_state": {"method": "r²SCAN+rVV10", "program": "dft", "energy_above_hull_meV_per_atom": 89, "magnetic_order": "none"}, "notes_on_the_results": {"notes": ["The free electrons' plasma energy is 4.85 eV (4.9 along a, 0.8 along b and 6.8 along c). The plasmon is given for light polarised along c, where the crystal conducts best. That polarisation's ε₁ first rises through zero at 1.78 eV, but with an ε₂ of 5.0 that is too damped to count as a plasmon. The lowest zero that is sharp, or has little loss, is the plasmon at 12.03 eV. By axis, the lowest plasmons are: 1.64 eV along a, none under 8 eV (a zero at 0.17 eV is too damped) along b and none under 8 eV (a zero at 1.78 eV is too damped) along c.", "Up to 8 eV, the mean ε₂ of the transitions between bands has a local peak of 13 at 4.0 eV. For light polarised along c, the ε₂ of the transitions between bands is already over 1 at 0.3 eV, the lowest energy that is looked at, so no onset is given. A clear window, in which it stays under 1 just above the plasmon, is looked for only where the plasmon lies under 5 eV.", "At 633 nm, by axis, ε is 3.1 + 3.5i along a, 17 + 4.4i along b and 2.0 + 7.9i along c. Depending on the polarisation, it reflects 18% along a, 38% along b and 34% along c, a contrast of 20 points.", "Between 0.5 and 5 eV, a small sphere of it in water absorbs with its most prominent peak at 1.67 eV, where its cross-section for each volume is 24 μm² per μm³ and ε is −3.9 + 3.5i for the polarisation that absorbs most. By 5 eV that cross-section has risen further, to 57. The sphere's plasmon needs ε₁ near −3.5 and a small ε₂.", "From 0.34 eV to 1.67 eV the crystal is hyperbolic: ε₁ is negative for one polarisation and positive for another, and in both larger in size than ε₂. The loss matters least at 0.96 eV, where ε is −23 + 7.1i along a, 12 + 2.1i along b and −46 + 8.8i along c. Its lower end is set by the positive ε₁, and just beyond it ε is 6.9 + 7.0i along b. Its upper end is set by the negative ε₁, and just beyond it ε is −3.5 + 3.6i along c.", "The remaining notes are on the crystal's structure and ground state.", "Another structure of this formula, one built by analogy with a form of BaZnBi₂, in space group I4/mmm, lies 30 meV per atom below the crystal."]}, "run_times": {"this_property": ["r²SCAN+rVV10 single point with independent-particle optics (8 atoms, 336 k-points, 168-point k-mesh for the optics, 117 bands, k·p interpolation between the k-points): 4.6 min on 4 vCPUs (Intel Xeon)."]}}